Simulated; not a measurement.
{"material": "an amorphous solid of 48.0% SiO₂, 52.0% PbO by moles", "nominal_atomic_percent": {"O": 59.68, "Pb": 20.97, "Si": 19.35}, "how_its_cells_were_made": "The learned potential PET-MAD-S 1.6 cooled 6 melts of about 100 atoms (starting temperature 3800 to 4300 K) at 83 to 96 K/ps, with its pressure corrected to DFT's, to 45% of their starting temperature, and then to 300 K in a few ps. VASP, in r²SCAN+rVV10 without spin, then relaxed each glass's atoms and volume at 0 K. Springs kept the hot anions from pairing. So fast a quench leaves more disorder than a real glass has, and the composition may really crystallise or unmix.", "cell": "Number 4 of 6. One cell's values scatter about the glass's.", "atoms_in_the_cell": {"O": 59, "Pb": 21, "Si": 19}, "structure": {"method": "A learned potential's quench, last relaxed in r²SCAN+rVV10 by our DFT code.", "cubic_cell_side_angstrom": 11.885, "positions_angstrom": {"O": [[5.33, 5.08, 3.05], [5.37, 6.31, 5.64], [3.74, 10.91, 6.28], [9.23, 8.55, 2.95], [8.75, 11.68, 6.83], [9.28, 0.85, 9.18], [3.22, 6.3, 1.09], [0.27, 2.16, 0.99], [2.13, 1.82, 10.89], [11.01, 7.11, 1.67], [5.19, 3.45, 0.79], [9.02, 1.59, 11.72], [5.1, 1.26, 6.33], [1.16, 2.89, 6.35], [3.47, 3.85, 5.67], [2.01, 7.84, 8.52], [3.75, 7.85, 10.59], [10.64, 7.08, 8.08], [1.64, 3.19, 3.72], [9.61, 9.37, 6.02], [8.66, 8.7, 9.42], [4.74, 11.7, 4.02], [0.93, 6.48, 11.13], [7.33, 10.45, 4.96], [3.09, 7.7, 6.11], [5.88, 11.13, 7.8], [8.41, 6.27, 1.8], [1.97, 0.38, 8.36], [4.54, 8.3, 3.35], [0.84, 6.48, 6.57], [9.41, 2.36, 7.01], [4.68, 1.3, 9.03], [8.11, 5.39, 9.03], [6.83, 10.11, 2.15], [7.95, 4.59, 11.62], [10.02, 5.95, 10.87], [6.13, 0.5, 1.15], [9.69, 11.43, 4.33], [9.03, 8.45, 0.4], [0.85, 9.13, 6.47], [9.96, 4.15, 1.51], [11.4, 1.61, 10.42], [5.42, 8.81, 6.5], [4.38, 10.33, 1.04], [2.81, 1.28, 5.07], [3.96, 9.55, 8.55], [11.74, 0.24, 5.8], [2.81, 4.88, 10.02], [5.43, 2.54, 3.34], [0.55, 3.96, 11.06], [11.81, 0.76, 3.25], [7.11, 1.59, 7.96], [9.55, 3.43, 9.87], [6.66, 10.38, 11.39], [4.54, 7.02, 8.18], [7.43, 3.77, 2.14], [0.46, 5.15, 8.79], [0.04, 10.09, 3.86], [10.67, 4.8, 6.7]], "Pb": [[3.48, 6.31, 3.37], [0.18, 5.19, 1.36], [9.02, 10.42, 1.67], [11.13, 8.26, 4.67], [3.13, 11.76, 10.15], [5.58, 4.02, 5.28], [10.71, 7.97, 10.31], [6.74, 0.64, 3.42], [4.53, 5.48, 11.34], [11.1, 2.68, 5.39], [6.49, 1.97, 11.39], [6.72, 8.42, 3.96], [1.92, 1.41, 2.42], [8.49, 4.45, 7.05], [0.2, 11.02, 7.7], [2.22, 8.05, 0.29], [8.53, 7.79, 7.5], [2.51, 2.61, 8.37], [10.02, 1.9, 1.91], [3.35, 10.06, 2.99], [7.12, 8.28, 10.91]], "Si": [[0.67, 2.34, 11.3], [5.67, 0.86, 7.84], [8.46, 4.72, 1.29], [9.8, 1.89, 10.34], [8.8, 10.69, 5.53], [1.25, 5.2, 10.21], [11.38, 11.52, 4.33], [9.47, 7.52, 1.7], [3.56, 8.02, 9.03], [4.09, 0.36, 5.4], [8.95, 4.9, 10.32], [11.56, 5.85, 7.55], [5.76, 3.71, 2.28], [8.66, 1.12, 7.71], [4.77, 10.1, 7.24], [2.29, 2.89, 5.17], [5.92, 10.75, 0.9], [4.62, 7.34, 6.56], [1.66, 7.84, 6.91]]}}, "density": {"method": "The volume that VASP's r²SCAN+rVV10 gave after the learned potential's quench.", "known_error": "It was 4% from the measured density (root mean square) in 45 oxide glasses and dense films.", "g_per_cm3": 5.77}, "thermal_conductivity": {"method": "Calculated by the harmonic theory of Allen and Feldman, in r²SCAN+rVV10 without spin, by our plane-wave PAW DFT code. That relaxed the cell's atoms again at its volume, to 0.003 eV/Å, and found its force constants by perturbation theory, at 500 eV and Γ. They were interpolated to 4×4×4 wavevectors, with the long-ranged forces of the Born charges. A mode's diffusivity sums its couplings to the others by the heat flux, and we gave that sum's delta function a Gaussian's standard deviation of 1.1 meV, which is four spacings of the lower half of the modes. The modes have Bose–Einstein statistics, and the structure is frozen at every temperature. Anharmonicity, the long free paths of sound waves, any electrons' heat and a film's interfaces are left out.", "known_error": "It usually reads low, and it failed its check on films. For about 55 bulk oxide glasses at room temperature, it gave a median 0.8 of the measured value, and 0.65 to 1.1 for eight in ten. About a quarter of those were measured as diffusivities, which we multiplied by our own heat capacities. For 19 oxide and nitride films the median was 0.8 too, but that range was 0.5 to 1.6, and it predicted the changes between one laboratory's films no better than assuming none. In–Zn and In–Ga–Zn oxides read 0.45 to 0.75, and no oxide of Hf or Zr could be checked. Other temperatures are nearly unchecked, and the cold values can be much lower still, as Si₃N₄'s was at 100 K.", "at_300_k_w_per_m_k": 0.335, "along_x_y_and_z_at_300_k_w_per_m_k": [0.342, 0.347, 0.317], "by_temperature_w_per_m_k": {"100 K": 0.197, "150 K": 0.249, "200 K": 0.287, "250 K": 0.315, "300 K": 0.335, "400 K": 0.364, "500 K": 0.381, "600 K": 0.393}}, "dielectric_response": {"method": "Perturbation theory in r²SCAN+rVV10 by our DFT code, on a shifted 2×2×2 mesh, with the ions' part from the harmonic modes at Γ. One soft mode can dominate that part in a cell.", "known_error": "These weren't themselves checked against measurements. In 356 oxide cells both constants were a median 2% above those of a method in VASP, whose static constant erred by about 25% against measured oxides. That one was 1.6 to 1.8 times too high for five of nine films with much La or Zr, and only 0.4 to 0.6 of the four highest measured constants, those of Nb₂O₅, SrTa₂O₆, LaLuO₃ and a bismuth borate.", "electronic_dielectric_constant": 3.49, "static_dielectric_constant": 10.9, "mean_born_charges_e": {"O": -2.02, "Pb": 2.71, "Si": 3.28}}, "run_times": ["r²SCAN+rVV10 relaxation, perturbation theory with a field and Allen–Feldman sums in our DFT code (99 atoms): 628 s on 16 vCPUs (AMD EPYC)."]}